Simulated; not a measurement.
{"formula": "RhSb3", "space_group": "Im-3", "property": "Bader charges", "method": {"name": "r²SCAN, with Bader's analysis of the density", "program": "our DFT code", "known_error": "In our tests on over 100 crystals, our DFT code's and VASP's mean charges of an element differed by 0.01 e in the median, and by about 0.3 e at most, in perchlorates, where our DFT code's match a calculation with all the electrons."}, "notes": ["A Bader charge is not an oxidation state: in a salt it's usually smaller, and in an alloy it also counts how the atoms share the space.", "Our own script averages the atoms' charges, and gives any maximum of the density on a bond between two like atoms of a non-metal or metalloid to those atoms.", "Electrons between the atoms, as in an electride, count as an atom's unless the density has a maximum there.", "The values leave out spin–orbit coupling."], "caution": "The crystal's structure or ground state is in some doubt; see the notes after the results.", "values": {"mean_charges_e": {"Rh": -0.6, "Sb": 0.2}, "mean_basin_volumes_Å3": {"Rh": 19.9, "Sb": 26.7}}, "structure": {"cell": {"a": 9.311}, "sites": [["Rh", "8c", 0.25, 0.25, 0.25], ["Sb", "24g", 0, 0.1543, 0.3397]], "relaxed_in": "r²SCAN", "starting_structure": "a measured one from the Crystallography Open Database"}, "ground_state": {"method": "r²SCAN", "program": "our DFT code", "energy_above_hull_meV_per_atom": 0, "magnetic_order": "none"}, "notes_on_the_results": {"notes": ["The remaining notes are on the crystal's structure and ground state.", "The ground state's bands, in r²SCAN, touch or overlap only slightly, and that functional can close a real gap."]}, "run_times": {"this_property": ["Our DFT code, r²SCAN single point with Bader charges (16 atoms, 6×6×6 k-mesh): 34 s on 4 vCPUs (AMD EPYC)."]}}